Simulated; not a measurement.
{"series": "Capture at the levels of Al_C–H_i in diamond", "what_changes": "the charge", "about": "These values are gathered from the members' own records, and the series may have further members that aren't given here. A pair of members is compared in the methods that have both. The methods disagree on it if two put it in opposite orders, each by more than any stated margin, and it's otherwise too close to tell if one is within that margin. Signs are counted likewise. A percentage is null where the mean size is within the margin. Agreement between methods doesn't show that they're right.", "quantities": [{"quantity": "the level above the valence band, in eV", "methods_and_checks": ["DFT, in supercells of 120 to 224 sites, with the screened hybrid HSE06, r²SCAN with 1/ε∞ of exact exchange (DD-r²SCAN), the middle-range hybrid HISS and plain r²SCAN. Each has its own band edges and its own curves, along the line between the two charges' minima. A small v is a vacancy. HSE06's levels passed their lab check, missing 55 measured ones, mostly in Si, Ge and GaN, by 0.13 eV on average (10% of the gap), while HISS's and r²SCAN's failed it. HSE06's differences within a host missed by 0.14 eV, nearly their own mean size, its only three in oxides were about 0.4 eV too shallow, and no gate oxide or silicon nitride was checked."], "members": [{"member": "(0/-1)", "note": "Its own record has further notes.", "HSE06": 4.41, "DD-r²SCAN": 4.37, "HISS": 4.75, "r²SCAN": 3.7}, {"member": "(-1/-2)", "note": "Its own record has further notes.", "HSE06": 4.89, "DD-r²SCAN": 5.08, "HISS": 5.42, "r²SCAN": 4.31}], "agreement": {"margin": 0.03, "all methods": {"on_each_member's_sign": {"agree": 2, "disagree": 0}, "on_each_pair's_order": {"disagree": 0}}, "DD-r²SCAN against HSE06": {"on_each_member's_sign": {"agree": 2, "disagree": 0}, "on_each_pair's_order": {"disagree": 0}, "mean_difference": 0.075, "mean_absolute_difference_as_percent_of_the_mean_size": 2.5, "mean_absolute_difference_in_changes_between_members_as_percent_of_their_mean_size": 47.9}, "HISS against HSE06": {"on_each_member's_sign": {"agree": 2, "disagree": 0}, "on_each_pair's_order": {"disagree": 0}, "mean_difference": 0.435, "mean_absolute_difference_as_percent_of_the_mean_size": 9.4, "mean_absolute_difference_in_changes_between_members_as_percent_of_their_mean_size": 39.6}, "r²SCAN against HSE06": {"on_each_member's_sign": {"agree": 2, "disagree": 0}, "on_each_pair's_order": {"disagree": 0}, "mean_difference": -0.645, "mean_absolute_difference_as_percent_of_the_mean_size": 13.9, "mean_absolute_difference_in_changes_between_members_as_percent_of_their_mean_size": 27.1}}}, {"quantity": "the mean of the two charges' relaxation energies, in eV", "methods_and_checks": ["DFT, in supercells of 120 to 224 sites, with the screened hybrid HSE06, r²SCAN with 1/ε∞ of exact exchange (DD-r²SCAN), the middle-range hybrid HISS and plain r²SCAN. Each has its own band edges and its own curves, along the line between the two charges' minima. A small v is a vacancy. These missed their lab check: 20 in HSE06, mostly in GaN, were too large by 0.17 eV on average (53% of their mean), as an offset and not a factor, though changes within a host were good to 28%."], "members": [{"member": "(0/-1)", "note": "Its own record has further notes. HSE06's, DD-r²SCAN's, HISS's and r²SCAN's rest on an extended curve.", "HSE06": 2.28, "DD-r²SCAN": 2.36, "HISS": 2.63}, {"member": "(-1/-2)", "note": "Its own record has further notes.", "HSE06": 0.22, "DD-r²SCAN": 0.22, "HISS": 0.25, "r²SCAN": 0.19}]}, {"quantity": "the classical barrier to capturing an electron, in eV, where the level is in the gap and the curves give one under 2.5", "methods_and_checks": ["DFT, in supercells of 120 to 224 sites, with the screened hybrid HSE06, r²SCAN with 1/ε∞ of exact exchange (DD-r²SCAN), the middle-range hybrid HISS and plain r²SCAN. Each has its own band edges and its own curves, along the line between the two charges' minima. A small v is a vacancy. These missed their lab check: half of 16 in HSE06 were 0.12 to 2.3 eV where the measured activation energy is under 0.09, so a high one doesn't show that the real capture is slow."], "members": [{"member": "(0/-1)", "note": "Its own record has further notes. HSE06's, DD-r²SCAN's and HISS's rest on an extended curve."}, {"member": "(-1/-2)", "note": "Its own record has further notes.", "HSE06": 0.03, "DD-r²SCAN": 0.06, "HISS": 0.09, "r²SCAN": 0.03}]}]}